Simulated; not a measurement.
{"layers_of": "OH", "formula": "HO", "series": "Only the coverage changes.", "face": "θ-CuAl₂(001)", "about": "Part of a network of reactions for the thermal atomic layer deposition of CuAl2 on itself. The slab was cut from the crystal at rev-vdW-DF2's lattice (a = 6.044, c = 4.870 Å), and is 7.1 Å thick, with its lowest 55% of atoms held and Al outermost. In rev-vdW-DF2 it had the lowest surface energy of 29 endings of 9 low-index faces that aren't polar, each in its smallest cell, at chemical potentials midway between those of the film's equilibria with its two neighbouring solids. In rev-vdW-DF2's tests of this slab with Cl, CO and an adatom, a finer k-mesh than the energies' moved an energy of adsorption by up to 0.07 eV (5.8%), a wider cell (where the site was the same) by 0.02 eV (1.8%), and more held layers by 0.10 eV (8.0%), where the percentages are of those energies' mean size. The film is taken to be this form of the crystal, though it may grow in another, or be amorphous.", "method": "Plane-wave PAW DFT in our DFT code. rev-vdW-DF2 made the structures and vibrations, from starts that learned potentials proposed, and r²SCAN+rVV10, optB88-vdW and RPBE are single points on those structures. optB88-vdW is close kin to rev-vdW-DF2, so their agreement shows little. RPBE has no dispersion, so it binds large fragments too weakly, to the slab and to each other. A star marks what is adsorbed. Energies are electronic, with no zero-point energy unless they say so. PET-MAD ran with D3 dispersion. The slab is Al64Cu24, with its lowest 48 atoms held, in a cell of 1.46 nm² by 25 Å, with a dipole correction. Its k-mesh is 3×3 for structures and 3×3 for energies, which are extrapolated from a Gaussian smearing of 0.2 eV. Each energy had a search for lower electronic states. rev-vdW-DF2's also tested for a magnet, and the other methods have spin only where it found one. Each layer is the lowest that was found with every copy whole and touching the slab, and with no atom of the slab over about 1.8 Å from its site. It has to repeat with the cell, so an order that doesn't fit is missed. Copies may not come within bonding distance, of about 1.25 single bonds, except by metal, Si or B atoms, or as bare P. Nothing here tests a layer against breaking up, or against a compound of the film.", "known_errors": ["Against 9 binding energies of H, O and small molecules on Ru, Rh and Ir, derived from measurements, the mean absolute error was 0.33 eV (29% of the mean size) in rev-vdW-DF2, 0.49 (43%) in r²SCAN+rVV10, 0.33 (29%) in optB88-vdW and 0.29 (25%) in RPBE. In rev-vdW-DF2, all of them were too strong. RPBE's error is mostly that of NH₃ and two alkanes, which it binds too weakly or not at all. In rev-vdW-DF2, 7 differences between them of over 0.2 eV (0.61 on average) were 25% off, and 100% had the right sign. So rev-vdW-DF2 missed our pass mark (0.2 eV and 25%, with differences under 50% off and 85% right in sign). Trends between faces are barely tested. No measured case had a halogen, a precursor or a large ligand, or was on Mo or a compound.", "Against the 7 densest layers seen in vacuum on Ru and Rh, the mean absolute error was 0.10 of a layer (17% of the mean size) in rev-vdW-DF2, 0.14 (23%) in r²SCAN+rVV10, 0.10 (17%) in optB88-vdW and 0.08 (14%) in RPBE. Ours end where one more molecule binds by under 30 kT, partly at assumed temperatures, and Cl's and Br's were 56% and 31% too dense in rev-vdW-DF2, though slow sticking may limit the measured ones. Against 2 measured falls of binding with coverage on Ru, the mean absolute error was 0.18 eV (41% of the mean size) in rev-vdW-DF2, 0.15 (34%) in r²SCAN+rVV10, 0.18 (40%) in optB88-vdW and 0.07 (16%) in RPBE. So rev-vdW-DF2 met our pass mark (20% in the layers, and 0.2 eV and 50% in the falls). No measured case was of a large ligand, or on Mo or a compound.", "For 42 random fragments and faces, a search twice as long from another seed differed by 0.010 eV a copy on average over 216 counts (4% of their mean change with coverage), and 0.24 at worst, where no atom of the slab had moved by over 0.8 Å. Where one had, it was 0.037 eV a copy on average over 69 counts (11% of their mean change with coverage), and 0.23 at worst.", "In 54 random cases with no spin in the narrower cells, VASP's r²SCAN+rVV10 gave the changes in a copy's mean energy with coverage within 0.011 eV of this program's on average (2.4% of their mean size), and 0.05 eV at worst."], "search": "At each count the learned potential PET-MAD began 64 to 128 relaxations, of ordered and random arrangements and of changes to the lowest. Another learned potential also ranked the lowest, with short anneals. DFT relaxed up to 4 of each count, and a lower one may exist.", "reaction": "H2O(g) → OH* + 0.5 H2(g)", "how_to_read": "A further copy's energy is the mean for those added since the row before. Structures have z from the clean slab's highest atom. Distances between copies leave out H. Only the last listed copy vibrates, with everything else still, and it needn't be a typical one.", "clean_face_in_rev-vdW-DF2": {"sides_Å": [[12.09, 0.0], [0.0, 12.09]], "repeats_of_its_smallest_cell": 4, "work_function_eV": 4.06, "highest_atoms_Å": "Al 0.95 2.08 -2.29; Al 0.95 8.12 -2.29; Al 6.99 2.08 -2.29; Al 6.99 8.12 -2.29; Al 2.08 5.10 -2.29; Al 2.08 11.14 -2.29; Al 8.12 5.10 -2.29; Al 8.12 11.14 -2.29; Al 3.97 0.94 -2.29; Al 3.97 6.99 -2.29; Al 10.01 0.95 -2.29; Al 10.01 6.99 -2.29; Al 5.10 3.97 -2.29; Al 5.10 10.01 -2.29; Al 11.14 3.97 -2.29; Al 11.14 10.01 -2.29; Cu 3.02 3.02 -0.98; Cu 3.02 9.07 -0.98; Cu 9.07 3.02 -0.98; Cu 9.07 9.07 -0.98; Cu 0.00 0.00 -0.98; Cu 0.00 6.04 -0.98; Cu 6.05 0.00 -0.98; Cu 6.04 6.05 -0.98; Al 3.95 5.12 0.00; Al 3.95 11.16 0.00; Al 9.99 5.12 0.00; Al 9.99 11.16 0.00; Al 5.12 2.09 0.00; Al 5.12 8.14 0.00; Al 11.16 2.09 0.00; Al 11.16 8.14 0.00; Al 0.93 3.95 0.00; Al 0.92 9.99 0.00; Al 6.97 3.95 0.00; Al 6.97 9.99 0.00; Al 2.10 0.93 0.00; Al 2.10 6.97 0.00; Al 8.14 0.93 0.00; Al 8.14 6.97 0.00"}, "layers": [{"copies": 1, "per_nm²": 0.7, "each_further_copy_eV": {"rev-vdW-DF2": -1.49, "r²SCAN+rVV10": -1.74, "optB88-vdW": -1.57, "RPBE": -1.12, "range": "0.62 eV, 42% of their mean size (0.25 eV without RPBE)", "signs": "agree"}, "in_rev-vdW-DF2": {"copies_by_their_bonds": {"O to 2 Al": 1}, "bonds_to_the_slab_Å": {"O–Al": "1.91"}, "mean_bader_charge_e": -0.97, "work_function_eV": 3.85, "largest_move_of_a_slab_atom_Å": 0.21, "the_last_copy's_wavenumbers_cm-1": "167 328 384 431 814 3575", "structure_Å": "O 6.02 9.08 1.18; H 6.53 8.58 1.85"}}, {"copies": 4, "per_nm²": 2.7, "each_further_copy_eV": {"rev-vdW-DF2": -1.52, "r²SCAN+rVV10": -1.7, "optB88-vdW": -1.61, "RPBE": -1.15, "range": "0.55 eV, 37% of their mean size (0.18 eV without RPBE)", "signs": "agree"}, "mean_of_all_copies_eV": {"rev-vdW-DF2": -1.52, "r²SCAN+rVV10": -1.71, "optB88-vdW": -1.6, "RPBE": -1.14}, "in_rev-vdW-DF2": {"copies_by_their_bonds": {"O to 2 Al": 3, "O to 1 Al": 1}, "bonds_to_the_slab_Å": {"O–Al": "1.82 to 1.91"}, "to_the_nearest_other_copy_Å": "2.51 to 4.42", "mean_bader_charge_e": -0.94, "work_function_eV": 3.55, "largest_move_of_a_slab_atom_Å": 0.39, "the_last_copy_is_bonded": "O to 2 Al", "the_last_copy's_wavenumbers_cm-1": "170 329 392 467 814 3557", "structure_Å": "O 10.72 7.60 2.00; H 10.54 8.30 2.65; O 2.92 6.19 1.17; H 2.44 5.64 1.82; O 9.00 5.99 1.14; H 9.64 6.62 1.70; O 5.91 2.94 1.17; H 6.50 2.44 1.78"}}, {"copies": 8, "per_nm²": 5.5, "mean_of_all_copies_eV": {"rev-vdW-DF2": -1.5, "r²SCAN+rVV10": -1.63, "optB88-vdW": -1.61, "RPBE": -1.12}, "in_rev-vdW-DF2": {"copies_by_their_bonds": {"O to 2 Al": 5, "O to 1 Al": 3}, "bonds_to_the_slab_Å": {"O–Al": "1.79 to 1.91"}, "to_the_nearest_other_copy_Å": "2.51 to 3.95", "work_function_eV": 3.45, "largest_move_of_a_slab_atom_Å": 1.43, "the_last_copy_is_bonded": "O to 2 Al", "the_last_copy's_wavenumbers_cm-1": "276 429 459 1034 1252 2370", "structure_Å": "O 1.50 4.42 2.01; H 0.80 4.58 2.67; O 3.02 12.15 1.16; H 2.52 11.62 1.81; O 7.26 5.14 1.72; H 7.93 4.91 2.39; O 1.02 8.74 1.23; H 0.13 8.51 1.71; O 10.83 8.04 2.06; H 10.31 8.70 2.55; O 7.16 10.16 2.08; H 6.75 10.82 2.65; O 6.18 7.90 1.40; H 6.48 8.75 1.89; O 3.00 6.24 1.14; H 2.44 5.57 1.72"}}, {"copies": 12, "per_nm²": 8.2, "mean_of_all_copies_eV": {"rev-vdW-DF2": -1.58, "r²SCAN+rVV10": -1.68, "optB88-vdW": -1.71, "RPBE": -1.16}, "in_rev-vdW-DF2": {"copies_by_their_bonds": {"O to 2 Al": 9, "O to 1 Al": 3}, "bonds_to_the_slab_Å": {"O–Al": "1.80 to 2.02"}, "to_the_nearest_other_copy_Å": "2.60 to 2.93", "mean_bader_charge_e": -0.91, "work_function_eV": 3.09, "largest_move_of_a_slab_atom_Å": 1.51, "the_last_copy_is_bonded": "O to 2 Al", "the_last_copy's_wavenumbers_cm-1": "158 345 393 457 833 3614", "structure_Å": "O 6.32 10.34 1.37; H 6.22 9.41 1.73; O 9.52 10.71 1.66; H 9.68 9.75 1.83; O 7.05 2.88 1.43; H 6.32 2.46 1.98; O 4.74 1.91 2.15; H 4.39 1.33 2.84; O 0.32 10.41 1.79; H -0.14 9.63 2.20; O 10.99 8.15 1.99; H 10.63 7.56 2.68; O 4.83 4.51 1.68; H 4.59 3.65 2.12; O 3.50 10.27 1.98; H 3.88 9.48 2.44; O 7.43 5.87 1.76; H 8.19 5.62 2.32; O 5.24 8.00 1.87; H 5.71 7.27 2.33; O 1.64 8.07 1.66; H 0.73 7.90 2.02; O 10.95 1.03 1.79; H 10.23 1.20 2.43"}}, {"copies": 16, "per_nm²": 10.9, "mean_of_all_copies_eV": {"rev-vdW-DF2": -1.6, "r²SCAN+rVV10": -1.72, "optB88-vdW": -1.73, "RPBE": -1.16}, "in_rev-vdW-DF2": {"copies_by_their_bonds": {"O to 2 Al": 12, "O to 1 Al": 4}, "bonds_to_the_slab_Å": {"O–Al": "1.82 to 2.03"}, "to_the_nearest_other_copy_Å": "2.53 to 2.75", "work_function_eV": 2.91, "largest_move_of_a_slab_atom_Å": 1.47, "the_last_copy_is_bonded": "O to 2 Al", "the_last_copy's_wavenumbers_cm-1": "234 353 500 650 1054 3463", "structure_Å": "O 6.08 10.27 1.35; H 5.85 9.42 1.81; O 9.73 10.36 1.77; H 10.06 9.45 2.02; O 6.99 2.84 1.41; H 6.22 2.45 1.94; O 7.86 8.43 1.77; H 7.28 8.23 2.53; O 4.68 1.83 2.13; H 4.76 1.07 2.73; O 0.04 3.09 1.14; H 0.65 2.45 1.64; O 0.55 10.69 1.85; H 0.97 11.57 2.14; O 10.97 7.99 1.92; H 10.60 7.31 2.51; O 4.81 4.51 1.69; H 4.55 3.67 2.15; O 3.41 10.28 2.00; H 3.82 9.48 2.42; O 7.39 5.74 1.92; H 8.17 5.41 2.41; O 4.88 7.95 2.03; H 4.98 7.16 2.59; O 1.47 8.06 1.64; H 0.51 7.99 1.96; O 1.51 1.07 1.92; H 2.34 1.28 2.39; O 10.65 0.84 1.74; H 11.07 1.09 2.59; O 8.00 0.07 1.36; H 8.80 0.28 1.89"}}, {"copies": 20, "per_nm²": 13.7, "mean_of_all_copies_eV": {"rev-vdW-DF2": -1.57, "r²SCAN+rVV10": -1.69, "optB88-vdW": -1.69, "RPBE": -1.1}, "in_rev-vdW-DF2": {"copies_by_their_bonds": {"O to 2 Al": 14, "O to 1 Al": 6}, "bonds_to_the_slab_Å": {"O–Al": "1.80 to 1.97"}, "to_the_nearest_other_copy_Å": "2.52 to 2.73", "work_function_eV": 3.14, "largest_move_of_a_slab_atom_Å": 1.65, "the_last_copy_is_bonded": "O to 2 Al", "the_last_copy's_wavenumbers_cm-1": "228 336 420 484 927 3569", "structure_Å": "O 5.57 9.69 1.02; H 5.34 9.47 1.95; O 7.64 5.48 1.77; H 8.48 5.22 2.22; O 9.78 10.52 1.68; H 9.74 11.45 2.01; O 5.00 7.37 1.92; H 5.53 6.57 2.11; O 7.44 -0.49 1.54; H 6.46 -0.54 1.42; O 10.21 4.53 1.93; H 10.72 5.25 2.36; O 1.41 7.65 1.86; H 0.43 7.75 2.15; O 0.39 10.06 1.36; H 0.64 10.97 1.75; O 3.12 10.22 1.90; H 2.65 11.04 2.23; O 5.31 4.19 1.32; H 5.02 3.34 1.79; O 3.19 5.88 1.01; H 3.77 6.52 1.56; O 9.59 1.08 1.43; H 9.45 1.72 2.17; O 1.01 4.90 2.00; H 1.57 5.10 2.78; O 7.30 2.48 1.60; H 6.50 2.21 2.14; O 4.78 1.76 2.08; H 3.95 1.92 2.60; O 1.45 0.20 1.87; H 1.62 0.94 2.49; O -0.24 2.67 1.33; H -0.84 3.40 1.74; O 2.27 2.59 2.81; H 1.92 2.88 3.66; O 10.96 7.58 2.07; H 10.47 8.27 2.56; O 7.83 8.35 1.76; H 7.14 8.22 2.44"}}, {"copies": 22, "per_nm²": 15.1, "mean_of_all_copies_eV": {"rev-vdW-DF2": -1.51, "r²SCAN+rVV10": -1.63, "optB88-vdW": -1.64, "RPBE": -1.02}, "in_rev-vdW-DF2": {"copies_by_their_bonds": {"O to 2 Al": 14, "O to 1 Al": 7, "O to 3 Al": 1}, "bonds_to_the_slab_Å": {"O–Al": "1.81 to 2.01"}, "to_the_nearest_other_copy_Å": "2.46 to 2.74", "mean_bader_charge_e": -0.88, "work_function_eV": 3.29, "largest_move_of_a_slab_atom_Å": 1.55, "the_last_copy_is_bonded": "O to 2 Al", "the_last_copy's_wavenumbers_cm-1": "238 409 506 646 1067 3424", "structure_Å": "O 6.05 10.60 1.55; H 6.07 11.46 2.02; O 9.65 10.25 1.75; H 9.90 9.32 2.03; O 9.62 2.78 2.65; H 8.65 2.81 2.60; O 7.10 2.83 1.38; H 6.26 2.51 1.90; O 7.57 8.54 1.61; H 6.74 8.46 2.13; O 4.90 1.84 2.06; H 4.12 2.25 2.52; O 0.01 2.70 1.43; H 0.38 1.82 1.79; O 0.51 10.47 1.77; H 0.90 11.33 2.14; O 10.24 5.16 1.84; H 10.01 4.30 2.34; O 3.51 -0.02 0.85; H 3.30 -0.04 1.81; O 10.78 7.90 1.89; H 10.52 7.03 2.27; O 5.12 4.65 1.52; H 4.79 4.01 2.18; O 1.46 0.76 1.99; H 1.98 1.38 2.56; O 3.38 9.92 2.05; H 3.83 9.15 2.46; O 7.63 5.81 1.72; H 8.53 5.62 2.10; O 4.89 7.65 1.85; H 5.38 6.87 2.18; O 1.26 7.93 1.86; H 0.29 8.03 2.15; O 0.79 5.17 1.86; H -0.22 5.09 1.95; O 2.58 3.16 2.66; H 2.32 3.63 3.48; O 3.00 6.07 0.98; H 3.52 6.63 1.63; O 10.66 0.53 1.80; H 10.66 0.56 2.77; O 8.02 0.09 1.37; H 8.87 0.24 1.84"}}, {"copies": 24, "per_nm²": 16.4, "mean_of_all_copies_eV": {"rev-vdW-DF2": -1.34, "r²SCAN+rVV10": -1.47, "optB88-vdW": -1.45, "RPBE": -0.84}, "in_rev-vdW-DF2": {"copies_by_their_bonds": {"O to 1 Al": 8, "O to 2 Al": 8, "O to 2 Al and 1 Cu": 4, "O to 3 Al": 4}, "bonds_to_the_slab_Å": {"O–Al": "1.83 to 2.11", "O–Cu": "2.18"}, "to_the_nearest_other_copy_Å": "2.41 to 2.53", "mean_bader_charge_e": -0.88, "work_function_eV": 3.14, "largest_move_of_a_slab_atom_Å": 1.2, "the_last_copy_is_bonded": "O to 2 Al", "the_last_copy's_wavenumbers_cm-1": "263 421 516 751 1148 3176", "structure_Å": "O 8.02 8.79 0.67; H 8.68 9.15 1.31; O 1.97 2.74 0.67; H 2.64 3.11 1.31; O 1.97 8.79 0.67; H 2.64 9.15 1.31; O 8.02 2.74 0.67; H 8.68 3.11 1.31; O 3.77 4.57 1.83; H 4.46 3.91 2.05; O 9.81 10.62 1.83; H 10.51 9.96 2.05; O 9.81 4.57 1.83; H 10.51 3.91 2.05; O 3.77 10.61 1.83; H 4.46 9.96 2.05; O -0.48 8.94 1.30; H 0.06 8.44 2.06; O 5.57 2.90 1.30; H 6.11 2.39 2.06; O 5.57 8.94 1.30; H 6.11 8.44 2.06; O -0.48 2.90 1.30; H 0.07 2.39 2.06; O 1.02 1.54 2.69; H 0.67 0.86 3.29; O 7.07 7.58 2.69; H 6.72 6.90 3.29; O 7.07 1.54 2.69; H 6.72 0.86 3.29; O 1.02 7.58 2.69; H 0.67 6.90 3.29; O 9.52 0.81 1.11; H 9.82 0.30 1.91; O 3.48 6.86 1.11; H 3.78 6.34 1.91; O 3.48 0.81 1.11; H 3.78 0.30 1.91; O 9.52 6.85 1.11; H 9.82 6.34 1.91; O 7.35 11.20 1.73; H 8.18 10.86 2.16; O 1.30 5.16 1.73; H 2.14 4.82 2.16; O 1.30 11.20 1.73; H 2.13 10.86 2.17; O 7.35 5.16 1.73; H 8.18 4.82 2.16"}}], "denser_layers": "With 25 copies PET-MAD's relaxations left no such layer: two copies came within bonding distance (28 starts); one of the slab's atoms left its site (4 starts). DFT didn't try that count. So the last row is where the search ended, and a real layer may saturate before or after it.", "unevenness": "In rev-vdW-DF2 these counts lie above patches of a thinner and a denser layer: 4 (0.35 eV a cell), 8 (0.85 eV a cell), 12 (0.29 eV a cell). Either the copies gather into islands, or the denser layer rebuilds the face, or the cell or the search missed a lower arrangement.", "lower_structures": ["In rev-vdW-DF2, with 24 in the cell, a start in which two copies came within bonding distance ended 3.59 eV a cell lower, so that layer is at best metastable."], "whether_the_methods_agree_on_further_copies": {"margin_eV": 0.05, "on_each_member's_sign": {"agree": 2, "disagree": 0}, "on_each_pair's_order": {"agree": 0, "disagree": 0, "too_close_to_tell": 1}}, "doubts": ["Some of these results are doubtful; see the notes after them."], "notes_on_the_results": {"doubts": ["The layer of 23 has no energy. In DFT one of the slab's atoms left its site.", "With 8, 12, 16, 20, 22, 24 in the cell, atoms of the slab move by up to 1.6 Å, which the listed structures don't show. So those energies include a lifting of atoms or a rebuilding of the face, which wasn't searched for itself. They can lie several eV a cell above the lowest, so no further copy's energy is listed between such a row and the next."]}, "run_times": ["a search for a fragment's layers with the learned potential PET-MAD (144 atoms): 4,738 s on 16 vCPUs (AMD EPYC).", "anneals by molecular dynamics, and relaxations with a learned potential, and not DFT, 9 runs (90 to 136 atoms): 100 to 161 s each on one shared H100.", "relaxations with a learned potential, and not DFT, 9 runs (90 to 136 atoms): 1 to 3 s each on one shared H100.", "rev-vdW-DF2 relaxation of a slab in our DFT code, 35 runs (88 to 136 atoms): 45 to 1,051 s each on 16 vCPUs (AMD EPYC, Intel Xeon).", "rev-vdW-DF2 single point on a slab in our DFT code, with a search for lower electronic states, 10 runs (88 to 136 atoms): 29 to 316 s each on 16 vCPUs (AMD EPYC).", "r²SCAN+rVV10 single point on a slab in our DFT code, with a search for lower electronic states, 9 runs (88 to 136 atoms): 112 to 376 s each on 16 vCPUs (AMD EPYC, Intel Xeon).", "optB88-vdW single point on a slab in our DFT code, with a search for lower electronic states, 9 runs (88 to 136 atoms): 32 to 60 s each on 16 vCPUs (AMD EPYC).", "RPBE single point on a slab in our DFT code, with a search for lower electronic states, 9 runs (88 to 136 atoms): 30 to 40 s each on 16 vCPUs (AMD EPYC).", "rev-vdW-DF2 force constants of an adsorbate by finite differences in our DFT code, 8 runs (90 to 136 atoms): 251 to 642 s each on 16 vCPUs (AMD EPYC, Intel Xeon)."]}